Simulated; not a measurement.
{"formula": "Ag2ZnSiSe4", "space_group": "I-4", "property": "band gap", "method": {"name": "HSE06, without phonons or spin–orbit coupling, but for the values that name the coupling", "program": "dft", "known_error": "In our tests on 80 compounds of Cu or Ag, HSE06 missed the measured gap by 0.35 eV on average, and was usually too narrow."}, "structure": {"cell": {"a": 5.981, "c": 10.79}, "sites": [["Ag", "2a", 0, 0, 0], ["Ag", "2c", 0, 0.5, 0.25], ["Zn", "2b", 0, 0, 0.5], ["Si", "2d", 0, 0.5, 0.75], ["Se", "8g", 0.2096, 0.2645, 0.6295]], "relaxed_in": "r²SCAN", "starting_structure": "a calculated one, made by putting other elements into a structure from the Materials Project or the Crystallography Open Database and relaxing it with the learned potential PET-OMat"}, "values": {"band_gap_eV": 1.98, "gap_type": "direct", "valence_top_at": "Γ", "conduction_bottom_at": "Γ", "least_direct_gap_eV": 1.98, "band_gap_with_spin_orbit_eV": 1.93}, "ground_state": {"method": "r²SCAN", "program": "dft", "energy_above_hull_meV_per_atom": 6, "band_gap_eV": 1.4, "magnetic_order": "none"}, "notes_on_the_results": {"notes": ["The gap with spin–orbit coupling is HSE06's, less the 0.05 eV that the coupling takes from the gap in r²SCAN on this structure."]}, "run_times": {"this_property": ["HSE06 single point with band energies (8 atoms, 75 k-points, bands at 2 k-points): 66 s on 16 vCPUs (AMD EPYC).", "r²SCAN+SOC single point with band energies (8 atoms, 4×4×4 k-mesh, with a search for the band edges): 1.8 min on 16 vCPUs (AMD EPYC).", "Together these used 46 vCPU-minutes.", "Of these, the runs added for a study of the band edges with spin–orbit coupling used 28 vCPU-minutes."]}}